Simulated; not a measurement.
{"formula": "Ca2B5O9Cl·H2O", "space_group": "P1", "property": "piezoelectric response", "method": {"name": "r²SCAN, from the Berry phases and stresses of strained cells, the Born charges and the vibrations at Γ, at 0 K", "program": "dft", "known_error": "In our tests of r²SCAN on three crystals like wurtzite, d₃₃ was 2 to 20% from the measured one, and a soft crystal's coefficients, or those whose electrons' and atoms' parts largely cancel, can be much further off."}, "notes": ["The H nuclei's zero-point motion is left out, and can change the response greatly where a hydrogen bond is short or a group of atoms turns easily.", "The coefficients are the independent ones of one domain, in Voigt's notation, with x along a and y in the plane of a and b. e is for a held strain, and d for a free crystal. Both change sign in the inverted crystal.", "The remaining notes are on the crystal's structure and ground state.", "The gap in r²SCAN is typically 20 to 30% too narrow, by our tests."], "values": {"largest_longitudinal_e_C_per_m2": 0.86, "largest_longitudinal_d_pC_per_N": 7.8, "largest_shear_d_pC_per_N": 11.1, "size_of_hydrostatic_d_pC_per_N": 4.1, "largest_longitudinal_g_mV_m_per_N": 113, "largest_thickness_coupling_k2_percent": 7.6, "largest_shear_thickness_coupling_k2_percent": 4.7, "largest_clamped_film_e31f_C_per_m2": 0.5, "largest_harvesting_figure_GPa": 3.7, "e_C_per_m2": {"e11": -0.22, "e12": 0.0, "e13": 0.07, "e14": 0.04, "e15": -0.07, "e16": -0.21, "e21": -0.22, "e22": 0.07, "e23": -0.1, "e24": -0.01, "e25": 0.03, "e26": -0.04, "e31": 0.09, "e32": 0.01, "e33": -0.82, "e34": -0.15, "e35": 0.04, "e36": 0.1}, "d_pC_per_N": {"d11": -1.6, "d12": 0.3, "d13": 1.3, "d14": 1.7, "d15": -1.2, "d16": -3.3, "d21": -1.1, "d22": 0.9, "d23": -0.4, "d24": -0.1, "d25": 0.5, "d26": -0.7, "d31": 2.1, "d32": 0.5, "d33": -6.6, "d34": -6.2, "d35": 1.2, "d36": 2.6}}, "structure": {"cell": {"a": 6.272, "b": 6.464, "c": 6.563, "alpha": 74.04, "beta": 61.78, "gamma": 61.38}, "sites": [["Ca", "1a", 0, 0, 0], ["Ca", "1a", 0.1036, 0.5505, 0.5541], ["H", "1a", 0.6847, 0.5184, 1.0169], ["H", "1a", 0.9235, 0.4782, 0.0678], ["B", "1a", 0.0353, 0.0987, 0.5284], ["B", "1a", 0.3916, 0.997, 0.1326], ["B", "1a", 0.5037, 0.8779, 0.463], ["B", "1a", 0.6225, 0.4296, 0.5481], ["B", "1a", 0.6338, 0.0219, 0.6832], ["O", "1a", 0.1344, 0.0335, 0.2903], ["O", "1a", 0.2446, 0.0572, 0.5883], ["O", "1a", 0.4299, 0.9968, 0.9114], ["O", "1a", 0.469, 0.6551, 0.4997], ["O", "1a", 0.5208, 0.2694, 0.5897], ["O", "1a", 0.5857, 0.9441, 0.205], ["O", "1a", 0.7011, 0.8544, 0.5295], ["O", "1a", 0.8682, 0.3576, 0.5415], ["O", "1a", 0.8796, 0.969, 0.7006], ["O", "1a", 0.8769, 0.4339, 0.9694], ["Cl", "1a", 0.2901, 0.5296, 0.0806]], "relaxed_in": "r²SCAN", "starting_structure": "a measured one from the Crystallography Open Database"}, "ground_state": {"method": "r²SCAN", "program": "dft", "energy_above_hull_meV_per_atom": 0, "magnetic_order": "none"}, "notes_on_the_results": {"notes": ["Elastic constants, with the atoms free and no field: C₁₁ = 228, C₁₂ = 56.3, C₁₃ = 57.0, C₂₂ = 151, C₂₃ = 34.7, C₃₃ = 151, C₄₄ = 25.2, C₅₅ = 59.5 and C₆₆ = 71.7 GPa, among others.", "The longitudinal e is largest in size along (x, y, z) = (−0.09, 0.16, 0.98), at −0.86 C/m². Of that, +0.11 comes from the electrons with the atoms held, and −0.97 from the atoms' shifts.", "A plate's most nearly longitudinal thickness vibration has a coupling k² of up to 7.6%, with the plate's normal along (x, y, z) = (−0.11, 0.28, 0.95). Along it, the static permittivity with the cell held is 7.0, and the stiffness against stretching is 135 GPa. A shear thickness vibration's k² is up to 4.7%, with the normal along (x, y, z) = (−0.80, 0.00, 0.60). Its motion is along (x, y, z) = (0.29, 0.83, 0.48), with an e of 0.44 C/m² in size and a stiffness at zero field of 49.7 GPa. The static permittivity along that normal is 8.9.", "In a film that its substrate holds in the plane, the transverse coefficient e₃₁,f, which is the charge on its faces for a stretch in the plane, is up to 0.50 C/m² in size, with the film's normal along (x, y, z) = (−0.16, 0.19, 0.97). With that normal, e₃₁,f is +0.50 C/m² for a stretch along (x, y, z) = (0.89, 0.46, 0.05), against +0.24 for one across that. Of the +0.50, −0.07 comes from the electrons with the atoms held, and +0.57 from the atoms' shifts. The harvesting figure e₃₁,f²/ε is up to 3.7 GPa, with the normal along (x, y, z) = (−0.15, 0.21, 0.97), where the film's relative permittivity is 7.7.", "In size, the largest longitudinal d is 7.8 pC/N, along (x, y, z) = (−0.15, 0.27, 0.95). The largest voltage coefficient g of a plate with electrodes on its faces, which is d over the free crystal's permittivity, both along its normal, is 113 mV m/N, along (x, y, z) = (−0.10, 0.29, 0.95). The largest shear coefficient of any cut is 11.1 pC/N in size, with the field along (x, y, z) = (−0.59, −0.14, 0.79), and the shear in a plane that contains the field. The hydrostatic coefficient, which is the polarisation that an equal pressure on all sides gives, is 4.1 pC/N in size."]}, "run_times": {"this_property": ["r²SCAN DFPT Γ-point phonons, permittivity and Born charges with their ground state (20 atoms, 4×4×4 k-mesh, further k-points of its own for the field's response): 59 s on 16 vCPUs (AMD EPYC).", "r²SCAN single point with Berry-phase polarisation, 13 runs (20 atoms, 4×4×4 k-mesh): 17 to 23 s each on 4 vCPUs (AMD EPYC), summing to 4.4 min.", "Together these used 33 vCPU-minutes."]}}